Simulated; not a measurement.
{"formula": "ScCrN2", "space_group": "R-3m", "property": "shifts of the vibrations at Γ with pressure", "method": {"name": "harmonic modes at Γ, from force constants by displacements in r²SCAN, in cells with 2% less and more volume, with the shape and atoms relaxed, in the same magnetic order", "program": "The DFT code, with our own scripts for the modes and their slopes", "known_error": "We haven't tested a magnet's slopes against measurement, but in 14 insulators without moments, half of 62 measured slopes, all under 10 cm⁻¹ per GPa, were met within 0.4."}, "notes": ["A Grüneisen parameter is −d ln ν/d ln V, and a slope is that times the frequency over the bulk modulus, both at zero pressure and 0 K.", "Polar modes are taken at their transverse frequencies.", "The magnetic order lowers the symmetry, and so splits some lines. Their means are given.", "In our tests, two codes' Grüneisen parameters differed by up to 0.15 for lines above 170 cm⁻¹, and mostly by up to 0.4 for those from 90 to 150, and none under 90 was compared.", "The remaining notes are on the crystal's structure and ground state.", "r²SCAN can choose the wrong magnetic order, or give one to a crystal that really has none."], "caution": "The crystal's structure or ground state is in some doubt; see the notes after the results.", "values": {"highest_mode_slope_cm-1_per_GPa": 3.1, "highest_mode_gruneisen_parameter": 1.12, "least_gruneisen_parameter_of_modes_from_50_cm-1": 1.12, "modes": [{"frequency_cm-1": 222, "symmetry": "Eu", "allowed_in": "infrared", "gruneisen_parameter": 2.09, "slope_cm-1_per_GPa": 1.9, "kinetic_energy_and_motion": "Sc 56%, Cr 44%"}, {"frequency_cm-1": 394, "symmetry": "A2u", "allowed_in": "infrared", "gruneisen_parameter": 1.24, "slope_cm-1_per_GPa": 2.0, "kinetic_energy_and_motion": "Sc 64%, Cr 28%"}, {"frequency_cm-1": 461, "symmetry": "A2u", "allowed_in": "infrared", "gruneisen_parameter": 1.94, "slope_cm-1_per_GPa": 3.8, "kinetic_energy_and_motion": "N 69%, Cr 30%; stretches Cr–N"}, {"frequency_cm-1": 490, "symmetry": "Eu", "allowed_in": "infrared", "gruneisen_parameter": 2.14, "slope_cm-1_per_GPa": 4.4, "kinetic_energy_and_motion": "N 77%; stretches Cr–N and Sc–N"}, {"frequency_cm-1": 532, "symmetry": "Eg", "allowed_in": "Raman", "gruneisen_parameter": 1.62, "slope_cm-1_per_GPa": 3.6, "kinetic_energy_and_motion": "N 100%; stretches Cr–N and Sc–N"}, {"frequency_cm-1": 664, "symmetry": "A1g", "allowed_in": "Raman", "gruneisen_parameter": 1.12, "slope_cm-1_per_GPa": 3.1, "kinetic_energy_and_motion": "N 100%; stretches Sc–N and Cr–N"}], "bulk_modulus_GPa": 238, "percent_change_of_axes_for_1_percent_of_volume": {"a": 0.33, "c": 0.34}}, "structure": {"cell": {"a": 3.064, "c": 14.709}, "sites": [["Sc", "3a", 0, 0, 0], ["Cr", "3b", 0, 0, 0.5], ["N", "6c", 0, 0, 0.2449]], "relaxed_in": "r²SCAN", "starting_structure": "a calculated one from the Alexandria database"}, "ground_state": {"method": "r²SCAN", "program": "dft", "energy_above_hull_meV_per_atom": 0, "magnetic_order": "antiferromagnetic"}, "notes_on_the_results": {"notes": ["A separate calculation of its harmonic spectrum, by frozen waves, found no imaginary mode at its own wavevectors.", "The remaining notes are on the crystal's structure and ground state.", "A non-collinear magnetic order, of which none was calculated, is likely to be lower.", "In its magnetic order, a distortion shifts atoms by up to 0.04 Å, which is averaged out in the structure that is given.", "Without a U, the gap in r²SCAN of a compound with moments on an open d shell can be several times too narrow."]}, "run_times": {"this_property": ["r²SCAN relaxation in a fixed cell, 7 runs (16 atoms, 216 k-points, spin-polarised): from 11 s (1 step) to 23 s (4 steps) on 16 vCPUs (AMD EPYC), summing to 1.9 min.", "r²SCAN finite-difference Γ-point phonons with their ground state, 3 runs (16 atoms, 5×5×5 k-mesh, spin-polarised): 93 s to 8.0 min each on 16 vCPUs, summing to 14 min.", "Together these used 4.2 vCPU-hours."]}}